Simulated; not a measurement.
{"formula": "Hg2Se2Br", "space_group": "P-1", "property": "orbital make-up of the electronic states", "method": {"name": "r²SCAN+rVV10, with Löwdin's projections of the states", "program": "our DFT code", "known_error": "In our tests on 61 crystals, our DFT code and VASP agreed within 0.05 eV on a centre and 1 point on a share nine times in ten, but another choice of orbitals often changes a share by 10 to 60% of itself, and typically moves a centre by 0.1 eV, or by 0.3 for an early metal's d and 0.7 for a metal's p."}, "notes": ["Our DFT code projects the states on free atoms' orbitals, made orthogonal by Löwdin's method, and our own script averages over energy, so counts and shares are approximate.", "A shell's centre is the mean energy of the middle 80% of its filled states, over all its element's atoms, and its marks are the means around their 10% and 90% points. Its count includes its share of the bonds, so a formally empty shell has one too.", "Energies are from the valence-band top, and states are counted down to −17 eV. A shell may have gaps between its marks, so its centre is a mean and needn't be a level. Weight in a distant band can pull a mark far out, and the centre too.", "The shares of the highest filled and the lowest empty state are means over any states that are degenerate with them. Those within 0.3 eV can differ, since a flatter band nearby can outweigh that state.", "These states are calculated without spin–orbit coupling, which would split Br 4p, Hg 5d and Se 4p.", "The remaining notes are on the crystal's structure and ground state.", "Without spin–orbit coupling, a narrow gap in r²SCAN+rVV10 of a compound of Sb, Te, Hg or Tl can be too wide as well as too narrow."], "caution": "Some of these results are doubtful; see the notes after them.", "structure": {"cell": {"a": 6.336, "b": 6.8, "c": 7.662, "alpha": 94.01, "beta": 113.19, "gamma": 109.09}, "sites": [["Hg", "2i", 0.0803, 0.2826, 0.1099], ["Hg", "2i", 0.2967, 0.2545, 0.7278], ["Se", "2i", 0.104, 0.9096, 0.2498], ["Se", "2i", 0.387, 0.6053, 0.407], ["Br", "2i", 0.356, 0.718, 0.8608]], "relaxed_in": "r²SCAN+rVV10", "starting_structure": "a calculated one from the Alexandria database"}, "values": {"filled_shells": {"Hg 5d": {"electrons_per_atom": 9.9, "centre_eV": -6.53, "lower_mark_eV": -7.2, "upper_mark_eV": -5.7}, "Se 4p": {"electrons_per_atom": 4.5, "centre_eV": -2.77, "lower_mark_eV": null, "upper_mark_eV": -0.7}, "Br 4p": {"electrons_per_atom": 5.7, "centre_eV": -1.98, "lower_mark_eV": -4.5, "upper_mark_eV": -0.9}}, "shares_within_0.3_eV_of_the_valence_band_top_percent": {"Se 4p": 84, "Hg 5d": 6, "Br 4p": 5, "the rest": 6}, "shares_within_0.3_eV_of_the_conduction_band_bottom_percent": {"Se 4p": 50, "Hg 5d": 4, "Br 4p": 3, "the rest": 43}, "shares_of_the_highest_filled_state_percent": {"Se 4p": 83, "Hg 5d": 6, "Br 4p": 5, "the rest": 6}, "shares_of_the_lowest_empty_state_percent": {"Se 4p": 50, "Hg 5d": 4, "Br 4p": 2, "the rest": 44}}, "ground_state": {"method": "r²SCAN+rVV10", "program": "our DFT code", "energy_above_hull_meV_per_atom": 47, "magnetic_order": "none"}, "notes_on_the_results": {"notes": ["Part of Se 4p lies far down, among the s bands, which pull its lower mark down to −6.3 eV, so that isn't given as a value.", "The rest of the states lies in shells that aren't named, such as most elements' outer s, or in no orbital, as between the atoms. At the conduction-band bottom it is so large that the named shells are a poor description. Most metals' empty p shells aren't projected on, so their neighbours' counts and shares take in part of that weight."]}, "run_times": {"this_property": ["Our DFT code, r²SCAN+rVV10 single point with density of states (10 atoms, 80 k-points, 792-point k-mesh for the density of states): 87 s on 16 vCPUs (Intel Xeon)."]}}